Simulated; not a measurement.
{"formula": "Tb", "space_group": "P6_3/mmc", "property": "the elastic constants, and the bulk, shear and Young's moduli", "method": {"name": "small strains, starting from the crystal as relaxed in SCAN", "program": "VASP 6.6.1", "run_in": "SCAN", "as_run": ["VASP strained the relaxed crystal, in SCAN."], "in_general": "The cell is strained slightly along each independent direction, its atoms are relaxed, and the elastic constants are read from the stresses, in the ground state's own method and magnetic order. The moduli are Hill's means for a dense polycrystal at 0 K. They say how a perfect crystal gives at first, and nothing of when it yields or breaks. Our DFT code, VASP or ABINIT gives the forces and stresses, and our own scripts fit the constants to them. Outside our DFT code they also relax the atoms, and they correct VASP's stress for its cutoff.", "caveats": ["Our PAW files hold the 4f electrons of Tb in the core, as those of a trivalent ion, so its 4f moments and levels are left out unless a method treats that shell by name."]}, "notes": ["VASP strained the relaxed crystal, in SCAN."], "caution": "Some of these results are doubtful; see the notes after them.", "values": {"bulk_modulus_in_GPa": null, "shear_modulus_in_GPa": null, "Young's_modulus_in_GPa": null}, "structure": {"cell": {"a": 3.602, "c": 5.62}, "sites": [["Tb", "2c", "1/3", "2/3", 0.25]], "relaxed_in": "SCAN", "starting_structure": "a measured one from the Crystallography Open Database"}, "notes_on_the_results": {"notes": ["Stiffness: no reliable result. A strained cell lies 3.4 meV per atom lower than it would if its stress were linear in the strain, so the stresses give no reliable elastic constants. That can happen where a strain lets an open shell's orbitals or spins settle into another state, or where the crystal is near an instability.", "A linear fit to the stresses all the same gives, in GPa, C₁₁ = 66.4, C₁₂ = 21.0, C₁₃ = 22.3, C₃₃ = 38.6, C₄₄ = 21.5 (atoms relaxed under strains of about 2%, x along a and y in the plane of a and b). Hill's mean of those gives a bulk modulus of 32.6 GPa and a shear modulus of 19.5 GPa. These numbers may be far off, and don't count as results."]}, "run_times": {"this_calculation": ["The learned potential PET-OMat, finite-difference Hessian to precondition DFT's relaxation, 5 runs (2 atoms): 1 to 14 s each on 4 vCPUs (AMD EPYC), summing to 27 s.", "VASP, SCAN relaxation in a fixed cell for the elastic constants, 3 runs (2 atoms, 7,935 k-points, spin-polarised, 1 step): 2.4 to 11 min each on 16 vCPUs (Intel Xeon), summing to 21 min.", "VASP, SCAN relaxation in a fixed cell for the elastic constants, 2 runs (2 atoms, 7,935 k-points, spin-polarised): 56 min (3 steps) and 1.7 h (4 steps) on 32 vCPUs (AMD EPYC).", "Together these used 89 vCPU-hours."]}}